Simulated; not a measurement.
{"property": "binding of a point defect to a dislocation", "host": "Si", "host_structure": "diamond-cubic", "dislocation": "Frank partial of vacancy type", "burgers_vector": "1/3⟨111⟩, 3.14 Å long", "line": "⟨110⟩", "fault_plane": "{111}", "form": "5/7 ring, with every atom fourfold (rings as seen along the line), which in r²SCAN lies 0.07 eV/Å above the lowest form found", "defect": "interstitial Ge", "series": ["Interstitials at the Frank partial of vacancy type in Si, by defect", "Interstitial Ge at the dislocations of Si, by dislocation", "Interstitial Ge at the Frank partial of vacancy type in diamond-cubic elements, by host"], "definition": "The defect's energy in the perfect crystal less that at its best place found at the core, each over the same cell without it, so that a positive value means attraction. The defect is defined by the atoms added and removed, and may take any shape. The main value has the Fermi level at the middle of each method's own gap, and on each side the charge that HSE06 makes stable there, among those found. The cores' own bands keep their filling.", "cell": "A periodic cell of 616 atoms, 15.4 Å long along the line, has two straight dislocations of opposite sign, joined by a ribbon of intrinsic stacking fault. Each lies 16 Å from the nearest other, and the cell was strained to cancel its mean stress, except along the line. One dislocation takes the defect.", "method": "Plane-wave PAW DFT in our DFT code, at 0 K, with no vibrations or spin–orbit coupling. Every run has a cutoff of 330 eV (the middle of its fade, and below the program's default for many elements) and Gaussian smearing of 0.01 eV. r²SCAN relaxed the structures, at its own lattice. The values in HSE06 and a dielectric-dependent r²SCAN hybrid (8.5% exact exchange, which is 1/ε∞ in r²SCAN) are single points on those. Each supercell's energy follows our DFT code's search for lower electronic states, magnetic ones included. The reference is a perfect supercell of 576 atoms with the same length along the line. Forces are under 0.02 eV/Å, at the k-point (¼, ¼, ¼). Charged cells have Kumagai and Oba's correction, with r²SCAN's static permittivity (a mean of 11.7), and the two cells are aligned by the potential at the atoms farthest from the cores. A charge counts only where our own test finds its carriers bound to the defect, and not spread through the cell or along a core. A carrier that only a hybrid's own relaxation would trap is missed.", "search": "At the core the learned potential PET-MAD made 96 relaxations, from unlike hollows and other places and from random leaps. At each charge of the main search another learned potential relaxed 76 starts. In 48 more in all, the interstitial had changed places with a near atom. DFT relaxed 6 structures: the lowest of those, and at other charges its own lowest. The perfect crystal was searched likewise, with 27 in DFT.", "known_errors": "This kind of calculation missed its small check against measurements. In Si, r²SCAN binds neutral O 44% and neutral B 90% more strongly than measured, and neutral Au 53% more weakly, though measurements average over sites. A weaker check of sites, mostly against images of nitride alloys, passed with 9 of 10: in eight cases in GaN, AlN and diamond (four from one experiment) r²SCAN puts the solute on the observed side of the core, as its size alone would, and in GaN it picks the dislocation that gathers more Al, but not the one that gathers more Mg. Binding energies in other hosts, and the charge levels, are unchecked. In 15 repeats, a cell with 1.8 times the atoms changed r²SCAN's binding by 0.025 eV (3%) on average, and by up to 0.08 eV (20%) for a charged dopant in GaAs. In 5, a longer line changed it by 0.016 eV (1%) on average. In 29 random cases, two searches from different seeds, one twice as wide and neither with exchanges of atoms, gave main values within 0.05 eV in 25. For a vacancy and an interstitial in SiC they differed by 0.6 and 0.7 eV (19 and 66%). In 6 cases the energy at some charge differed by over 0.1 eV, so the other charges and the levels are less sure. On 67 bindings in 14 semiconductors, r²SCAN in VASP differed by 0.024 eV (2%) on average, and at most by 0.18 eV (43%), for Cu in InP. That leaves out five in which VASP ended in another spin state, and those in which it gave no value. In 58 tests of r²SCAN, PBEsol and RPBE on small cells, these settings gave forces within 0.5% of those at 600 eV with the default cores.", "charge": {"at_the_core": 0, "in_the_perfect_crystal": 2}, "binding_energy_eV": {"r²SCAN": 2.79, "HSE06": 2.79, "dielectric-dependent r²SCAN hybrid": 2.9}, "agreement": "All find attraction. They span 0.11 eV, or 4% of their mean size.", "by_charge": {"+2": {"r²SCAN at the core": "leaves holes in a band", "r²SCAN in the perfect crystal": "5 Si at 2.40–2.81 Å, 0.0 μB"}, "+1": {"r²SCAN at the core": "not calculated", "r²SCAN in the perfect crystal": "4 Si at 2.39–2.43 Å, 1.0 μB"}, "0": {"r²SCAN at the core": "4 Si at 2.37–2.45 Å, 0.0 μB", "r²SCAN in the perfect crystal": "7 Si at 2.37–2.89 Å, 0.0 μB", "binding_eV": {"r²SCAN": 2.9, "HSE06": 2.9}}, "−1": {"r²SCAN at the core": "not calculated", "r²SCAN in the perfect crystal": "5 Si at 2.33–2.83 Å, 1.0 μB"}, "−2": {"r²SCAN at the core": "leaves electrons in a band", "r²SCAN in the perfect crystal": "4 Si at 2.39–2.40 Å, 0.0 μB, and metastable, as freeing carriers to a band gains 0.23 eV"}}, "charge_levels": {"about": "Transitions between the charges that count, in eV above the perfect crystal's valence edge, so with no shallow, hydrogen-like ones. HSE06 has only the charges that r²SCAN makes stable, or nearly so, in or near its gap, at the core or in the crystal. The core's are given only within the window in which the clean core stays neutral, as judged by the clean array's bands and by opening a bond to trap two carriers.", "r²SCAN": {"crystal's_gap": 0.77, "in_the_perfect_crystal": {"+2/0": 0.44}, "window": [0.15, 0.54], "at_the_core": "none found", "binding_eV_with_the_Fermi_level_at_the_window's_ends": [2.32, 2.9]}, "HSE06": {"crystal's_gap": 1.15, "in_the_perfect_crystal": {"+2/0": 0.63}, "window": [0.17, 0.92], "at_the_core": "none found", "binding_eV_with_the_Fermi_level_at_the_window's_ends": [1.98, 2.9]}}, "by_place": {"about": "r²SCAN's binding at each unlike place that it relaxed, with the charge 0 there and in the perfect crystal.", "columns": ["x from the core's middle (Å)", "y", "the clean site's volume (% over the crystal's)", "nearest atoms", "binding (eV)"], "rows": [[2.4, 3.2, 4.2, "4 Si at 2.37–2.45 Å", 2.9], [1.2, 1.2, 3.0, "4 Si at 2.36–2.40 Å", 2.85], [-1.8, -1.8, -5.5, "4 Si at 2.35–2.41 Å", 2.24], [2.6, 3.0, 5.3, "4 Si at 2.39–2.43 Å", 1.6]]}, "structures_in_r²SCAN": {"about": "Of the main states. Atoms are given in Å from the guest, with z along the line, and at the core y normal to {111}. The crystal's nearest neighbours are 2.36 Å apart. An interstitial's clean site is the six nearest atoms of the clean cell. A Löwdin charge depends on its basis, and suits only a comparison of the two places.", "clean_core": {"period_ang": 3.85, "in_7.70_ang_of_line": {"rings_of_3_4_5_or_7_atoms": {"5": 4, "7": 6}, "atoms_without_their_four_usual_neighbours": {}}, "shortest_and_longest_bonds_ang": {"Si–Si": [2.26, 2.56]}, "least_and_greatest_bond_angle_deg": [85, 134]}, "at_the_core": {"ang_from_the_core's_middle": 4.0, "side": "away from the extra half-plane (stretched)", "clean_site's_Voronoi_volume_percent_over_the_crystal's": 4.2, "electron's_potential_energy_at_the_clean_site_over_the_far_atoms'_eV": -0.21, "nearest_atoms": "4 Si at 2.37–2.45 Å", "host_atoms_that_moved_over_0.3_bonds": 2, "Lowdin_charge_e": -0.08, "moment_added_to_the_cell_muB": 0.0, "atoms": ["Ge 0.00 0.00 0.00", "Si -0.85 0.80 2.06", "Si -1.22 -2.01 -0.39", "Si -0.84 0.82 -2.08", "Si 2.44 0.23 -0.09", "Si 2.50 2.66 -0.06", "Si -3.13 0.49 -1.92", "Si -3.10 0.28 2.09", "Si 0.21 -0.52 3.75", "Si -0.79 3.16 -1.97", "Si -0.81 3.15 2.00", "Si 0.25 -3.79 -0.45", "Si 0.18 -0.51 -3.90", "Si -3.08 -1.80 -1.80", "Si 3.59 -0.64 1.80", "Si 3.58 -0.64 -2.03"]}, "in_the_perfect_crystal": {"nearest_atoms": "5 Si at 2.40–2.81 Å", "host_atoms_that_moved_over_0.3_bonds": 1, "Lowdin_charge_e": -0.04, "moment_added_to_the_cell_muB": 0.0, "charge_correction_eV": 0.24, "atoms": ["Ge 0.00 0.00 0.00", "Si 1.12 -0.87 -1.93", "Si -0.03 2.39 0.06", "Si -2.33 -0.82 -0.01", "Si 1.18 -0.82 2.01", "Si -1.14 -1.63 1.99", "Si -0.03 -0.04 -3.81", "Si -1.15 3.11 -1.88", "Si 2.21 3.11 0.06", "Si 3.32 -0.04 -1.88", "Si 1.09 -3.21 -1.88", "Si -1.15 3.12 1.99", "Si -3.43 -0.01 -1.95", "Si 3.41 -0.02 1.99", "Si -0.01 -0.02 3.96", "Si -3.42 -0.02 1.99", "Si -2.29 -3.24 0.03", "Si 1.12 -3.24 1.99"]}}, "run_times": ["r²SCAN relaxation of the host alone in the dipole's cell, with a search for lower electronic states, in our DFT code (616 atoms): 462 s on 32 vCPUs (AMD EPYC).", "a search of a defect's sites and shapes, with the learned potential PET-MAD, 2 runs (576 to 616 atoms): 494 to 595 s each on 16 vCPUs (AMD EPYC).", "r²SCAN relaxation of the defect in the dipole's cell, with a search for lower electronic states, in our DFT code, 6 runs (617 atoms): 30 to 47 s each on one H100.", "relaxations with a learned potential, and not DFT, 13 runs (577 to 617 atoms): 6 to 30 s each on one shared H100.", "r²SCAN relaxation of the host after the guest has left, in the dipole's cell, with a search for lower electronic states, in our DFT code, 2 runs (616 atoms): 31 to 40 s each on one H100.", "HSE06 single point of the defect in the dipole's cell, with a search for lower electronic states, in our DFT code (617 atoms): 53 s on one H100.", "HSE06 single point of the host alone in the dipole's cell, with a search for lower electronic states, in our DFT code (616 atoms): 51 s on one H200.", "r²SCAN relaxation of carriers that the clean core traps, in the dipole's cell, with a search for lower electronic states, in our DFT code, 2 runs (616 atoms): 401 to 707 s each on 32 vCPUs (AMD EPYC).", "dielectric-dependent r²SCAN hybrid single point of the defect in the dipole's cell, with a search for lower electronic states, in our DFT code (617 atoms): 69 s on one H100.", "dielectric-dependent r²SCAN hybrid single point of the host alone in the dipole's cell, with a search for lower electronic states, in our DFT code (616 atoms): 67 s on one H200.", "r²SCAN relaxation of the host alone in the perfect supercell, with a search for lower electronic states, in our DFT code (576 atoms): 321 s on 32 vCPUs (AMD EPYC).", "r²SCAN relaxation of the defect in the perfect supercell, with a search for lower electronic states, in our DFT code, 27 runs (577 atoms): 28 to 135 s each on one H100.", "HSE06 single point of the defect in the perfect supercell, with a search for lower electronic states, in our DFT code, 5 runs (577 atoms): 47 to 461 s each on one H100.", "HSE06 single point of the host alone in the perfect supercell, with a search for lower electronic states, in our DFT code (576 atoms): 47 s on one H100.", "dielectric-dependent r²SCAN hybrid single point of the defect in the perfect supercell, with a search for lower electronic states, in our DFT code (577 atoms): 61 s on one H100.", "dielectric-dependent r²SCAN hybrid single point of the host alone in the perfect supercell, with a search for lower electronic states, in our DFT code (576 atoms): 56 s on one H200."]}